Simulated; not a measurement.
{"formula": "V3MnRu2", "space_group": "P4/mmm", "property": "orbital make-up of the electronic states", "method": {"name": "r²SCAN, with Löwdin's projections of the states", "program": "our DFT code", "known_error": "In our tests on 61 crystals, our DFT code and VASP agreed within 0.05 eV on a centre and 1 point on a share nine times in ten, but another choice of orbitals often changes a share by 10 to 60% of itself, and typically moves a centre by 0.1 eV, or by 0.3 for an early metal's d and 0.7 for a metal's p."}, "notes": ["Our DFT code projects the states on free atoms' orbitals, made orthogonal by Löwdin's method, and our own script averages over energy, so counts and shares are approximate.", "A shell's centre is the mean energy of the middle 80% of its filled states, over all its element's atoms, and its marks are the means around their 10% and 90% points. Its count includes its share of the bonds, so a formally empty shell has one too.", "Energies are from the Fermi level, and states are counted down to −12 eV, or −17 for V 3d. A shell may have gaps between its marks, so its centre is a mean and needn't be a level. Weight in a distant band can pull a mark far out, and the centre too.", "Densities of states are of both spins, and are converged to about 5%, except beside narrow peaks and in dips. Those at the Fermi level are averaged over about 0.1 eV, so beside a steep edge they take in its tail.", "The rest of the states lies in shells that aren't named, such as most elements' outer s, or in no orbital, as between the atoms. Most metals' empty p shells aren't projected on, so their neighbours' counts and shares take in part of that weight.", "The remaining notes are on the crystal's structure and ground state.", "r²SCAN can give a metal moments that are too large, or that the real one lacks, and can choose the wrong order."], "values": {"filled_shells": {"V 3d": {"electrons_per_atom": 3.8, "centre_eV": -2.53, "lower_mark_eV": -4.7, "upper_mark_eV": -0.5}, "Mn 3d": {"electrons_per_atom": 5.8, "centre_eV": -2.67, "lower_mark_eV": -4.1, "upper_mark_eV": -1.1}, "Ru 4d": {"electrons_per_atom": 7.3, "centre_eV": -3.51, "lower_mark_eV": -5.1, "upper_mark_eV": -1.7}}, "states_at_the_fermi_level_per_eV_per_atom": 0.85, "mean_states_per_eV_per_atom_in_ranges_from_the_fermi_level": {"−1.5 to 0 eV": 0.64, "−0.3 to 0 eV": 0.79, "0 to 0.3 eV": 1.0, "0 to 1.5 eV": 1.53}, "shares_at_the_fermi_level_percent": {"V 3d": 58, "Ru 4d": 25, "Mn 3d": 10, "the rest": 8}, "states_at_the_fermi_level_per_eV_per_atom_of_its_element": {"V 3d": 0.99, "Mn 3d": 0.49, "Ru 4d": 0.63}}, "structure": {"cell": {"a": 2.986, "c": 8.942}, "sites": [["V", "1a", 0, 0, 0], ["V", "2g", 0, 0, 0.3385], ["Mn", "1d", 0.5, 0.5, 0.5], ["Ru", "2h", 0.5, 0.5, 0.1674]], "relaxed_in": "r²SCAN", "starting_structure": "a calculated one from the Alexandria database"}, "ground_state": {"method": "r²SCAN", "program": "our DFT code", "energy_above_hull_meV_per_atom": 48, "magnetic_order": "ferrimagnetic"}, "notes_on_the_results": {"notes": ["Within 1.5 eV of the Fermi level the density of states, per eV and atom and averaged over about 0.1 eV, is highest (2.05) at +1.05 eV. Within 1.5 eV of the Fermi level it is lowest (0.39) at −0.90 eV."]}, "run_times": {"this_property": ["Our DFT code, r²SCAN single point with density of states (6 atoms, 576 k-points, 3,872-point k-mesh for the density of states, spin-polarised): 25 s on 16 vCPUs (AMD EPYC)."]}}